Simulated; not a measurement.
{"formula": "CaMnSe2", "space_group": "R-3m", "property": "orbital make-up of the electronic states", "method": {"name": "r²SCAN, with Löwdin's projections of the states", "program": "our DFT code", "known_error": "In our tests on 61 crystals, our DFT code and VASP agreed within 0.05 eV on a centre and 1 point on a share nine times in ten, but another choice of orbitals often changes a share by 10 to 60% of itself, and typically moves a centre by 0.1 eV, or by 0.3 for an early metal's d and 0.7 for a metal's p."}, "notes": ["Our DFT code projects the states on free atoms' orbitals, made orthogonal by Löwdin's method, and our own script averages over energy, so counts and shares are approximate.", "A shell's centre is the mean energy of the middle 80% of its filled states, over all its element's atoms, and its marks are the means around their 10% and 90% points. Its count includes its share of the bonds, so a formally empty shell has one too.", "Energies are from the valence-band top, and states are counted down to −12 eV, or −17 for Se 4p. A shell may have gaps between its marks, so its centre is a mean and needn't be a level. Weight in a distant band can pull a mark far out, and the centre too.", "The shares of the highest filled and the lowest empty state are means over any states that are degenerate with them. Those within 0.3 eV can differ, since a flatter band nearby can outweigh that state.", "The rest of the states lies in shells that aren't named, such as most elements' outer s, or in no orbital, as between the atoms. Most metals' empty p shells aren't projected on, so their neighbours' counts and shares take in part of that weight.", "The empty d shell of Ca is projected on for the shares, and not for the counts.", "The d shell of Ca is wide enough to take in part of the neighbours' states, so its weight in the filled states can be too high.", "These states are calculated without spin–orbit coupling, which would split Se 4p.", "The remaining notes are on the crystal's structure and ground state.", "r²SCAN can choose the wrong magnetic order, or give one to a crystal that really has none."], "caution": "The crystal's structure or ground state is in some doubt; see the notes after the results.", "structure": {"cell": {"a": 4.033, "c": 19.627}, "sites": [["Ca", "3a", 0, 0, 0], ["Mn", "3b", 0, 0, 0.5], ["Se", "6c", 0, 0, 0.2426]], "relaxed_in": "r²SCAN", "starting_structure": "a calculated one from the Materials Project"}, "values": {"filled_shells": {"Mn 3d": {"electrons_per_atom": 5.3, "centre_eV": -2.83, "lower_mark_eV": -3.8, "upper_mark_eV": -1.0}, "Se 4p": {"electrons_per_atom": 5.3, "centre_eV": -2.36, "lower_mark_eV": -4.0, "upper_mark_eV": -0.6}}, "shares_within_0.3_eV_of_the_valence_band_top_percent": {"Se 4p": 67, "Mn 3d": 24, "Ca 3d": 6, "the rest": 3}, "shares_within_0.3_eV_of_the_conduction_band_bottom_percent": {"Mn 3d": 57, "Ca 3d": 30, "Se 4p": 3, "the rest": 10}, "shares_of_the_highest_filled_state_percent": {"Se 4p": 68, "Mn 3d": 25, "Ca 3d": 4, "the rest": 3}, "shares_of_the_lowest_empty_state_percent": {"Mn 3d": 50, "Ca 3d": 38, "Se 4p": 2, "the rest": 10}}, "ground_state": {"method": "r²SCAN", "program": "our DFT code", "energy_above_hull_meV_per_atom": 59, "magnetic_order": "antiferromagnetic"}, "notes_on_the_results": {"notes": ["The remaining notes are on the crystal's structure and ground state.", "Without a U, the gap in r²SCAN of a compound with moments on an open d shell can be several times too narrow."]}, "run_times": {"this_property": ["Our DFT code, r²SCAN single point with density of states, 2 runs (16 atoms, 4×4×4 k-mesh, 576-point k-mesh for the density of states, spin-polarised): 59 to 61 s each on 16 vCPUs (AMD EPYC).", "Of these, the runs added for the analysis of the shells (methods run: r²SCAN) used 16 vCPU-minutes.", "Of these, the runs added for the analysis of the band edges (methods run: r²SCAN) used 16 vCPU-minutes.", "A calculation may also rest on runs that weren't added for it."]}}